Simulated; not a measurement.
{"formula": "CuAlTeS", "space_group": "Cc", "property": "dielectric response", "method": {"name": "r²SCAN perturbation theory, at 0 K", "program": "dft"}, "notes": ["Our six compounds of Cu had electronic permittivities 15 to 38% too high.", "The indices and the reflectance, at normal incidence, hold well below the gap and above the vibrations, and the polarisability is by Clausius and Mossotti's relation. A single permittivity is a mean over directions, and the single index and the reflectance follow from the mean electronic permittivity. The principal indices are listed lowest first, and the birefringence is their spread.", "Tensors have x along a and y in the plane of a and b, and a Born tensor is that of the atom at its site's listed position, with a row for each direction of the field.", "The listed frequencies are harmonic, at Γ and transverse, with each degenerate set given once. Stability away from Γ wasn't calculated.", "The static permittivity is for a cell that keeps its shape, so it leaves out any part from a piezoelectric strain.", "The values leave out spin–orbit coupling.", "The remaining notes are on the crystal's structure and ground state.", "r²SCAN puts Cu's and Ag's filled d levels too high, so such a compound's gap is typically 0.6 to 1.1 eV too narrow, and can close."], "caution": "Some of these results are doubtful; see the notes after them.", "structure": {"cell": {"a": 8.003, "b": 8.001, "c": 6.83, "beta": 124.73}, "sites": [["Cu", "4a", 0, 0.1511, 0], ["Al", "4a", 0.0449, 0.3941, 0.4986], ["Te", "4a", 0.148, 0.121, 0.7497], ["S", "4a", 0.15, 0.3788, 0.249]], "relaxed_in": "r²SCAN", "starting_structure": "a calculated one from the Open Quantum Materials Database"}, "values": {"static_permittivity": 9.49, "electronic_permittivity": 7.49, "ionic_permittivity": 2.0, "refractive_index": 2.74, "principal_refractive_indices": [2.729, 2.737, 2.744], "birefringence": 0.015, "reflectance_below_the_gap": 0.216, "electronic_polarisability_Å3_per_formula_unit": 14.7, "static_permittivity_tensor": [[9.38, 0, 0.23], [0, 9.42, 0], [0.23, 0, 9.66]], "electronic_permittivity_tensor": [[7.49, 0, 0.04], [0, 7.49, 0], [0.04, 0, 7.48]], "born_charges_e": [{"site": "Cu", "mean": 0.73, "tensor": [[0.77, 0.05, 0.04], [-0.12, 0.75, -0.04], [-0.05, -0.1, 0.68]]}, {"site": "Al", "mean": 2.62, "tensor": [[2.6, -0.05, 0], [0.08, 2.63, -0.02], [0.01, -0.03, 2.63]]}, {"site": "Te", "mean": -1.32, "tensor": [[-1.38, 0.12, -0.45], [0.11, -1.37, 0.27], [-0.41, 0.22, -1.21]]}, {"site": "S", "mean": -2.03, "tensor": [[-1.99, -0.02, 0.41], [-0.19, -2.01, 0.58], [0.45, 0.56, -2.1]]}], "infrared_active_frequencies_cm-1": [72, 73, 95, 98, 109, 124, 144, 146, 159, 162, 218, 233, 243, 263, 267, 300, 326, 369, 377, 412, 413], "permittivity_that_each_adds": [0.0, 0.0, 0.03, 0.01, 0.0, 0.02, 0.03, 0.03, 0.03, 0.09, 0.0, 0.0, 0.0, 0.12, 0.07, 0.42, 0.1, 0.21, 0.28, 0.11, 0.44], "other_optical_frequencies_cm-1": [], "highest_polar_longitudinal_frequency_cm-1": 450}, "ground_state": {"method": "r²SCAN", "program": "dft", "energy_above_hull_meV_per_atom": 45, "magnetic_order": "none"}, "notes_on_the_results": {"notes": ["The k-mesh may be coarse for the vibrations. It wasn't refined further, since a small error in their forces would change the static permittivity by under 4%.", "Of the 2.00 that the ions add to the mean permittivity, 0.44 comes from the vibration at 413 cm⁻¹ (kinetic energy 50% S and 50% Al), 0.42 from that at 300 cm⁻¹ (83% Al and 16% Te) and 0.28 from that at 377 cm⁻¹ (55% S and 44% Al). The lowest vibration that adds 0.1 or more is at 263 cm⁻¹ (81% S and 16% Cu), and adds 0.12. The polar vibrations' mean frequency, weighted by what each adds and taken over inverse squares, is 292 cm⁻¹. That leaves out those under 144 cm⁻¹, which together add only 0.07.", "The lowest optical vibration's kinetic energy is 54% Cu and 38% Te, and the highest one's 50% S and 50% Al."], "on_the_method": {"known_error": "In our tests against measurements, in r²SCAN, electronic permittivities over 5, in transition metals' compounds, were typically 16% too high (12 crystals), and static ones under 20 in those compounds were 13% off (10, mostly measured at room temperature)."}}, "run_times": {"this_property": ["r²SCAN DFPT Γ-point phonons, permittivity and Born charges with their ground state (8 atoms, 80 k-points, 288-point k-mesh for the density and further k-points of its own for the field's response): 86 s on 16 vCPUs (AMD EPYC)."]}}